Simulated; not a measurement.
{"property": "XPS core-level shifts at a defect", "host": "bixbyite In₂O₃", "formula": "In2O3", "space_group": "Ia-3", "defect": "C on a site of O next to N on a site of O", "symbol": "C_O–N_O(+3)", "charge": 3, "series": ["Core-level shifts of N in bixbyite In₂O₃", "Core-level shifts of the host's atoms around a guest on a site of O next to N on a site of O in bixbyite In₂O₃"], "method": "Every value is calculated by DFT, and not measured, in the plane-wave PAW program VASP 6.6.1. The cell has 160 sites, on a lattice from r²SCAN in our DFT code, with one mean-value k-point, a cutoff of 410 eV and the PAW files C, In_d, N and O. The start is the lowest state of this charge in an earlier search of many sites, shapes and spins, in r²SCAN and HSE06. Its relaxation is in the meta-GGA r²SCAN, as a closed shell. That state's bonds, charges and core levels are used to choose at most three atoms, within 5.5 Å of the defect. On that structure, r²SCAN, the screened hybrid HSE06 and the GGA PBEsol give each one's binding energy as the difference of two total energies (ΔSCF), without and with a whole core hole. Its electron leaves the cell, the valence electrons relax, and the atoms and the other core electrons are held. The hole has no spin, and there is no spin–orbit coupling. Such an energy holds a constant of the PAW file, so only its shift is given, from a reference in the same supercell. Our own code aligns each cell with the perfect one by its far atoms' core levels, and takes out the potential of a charged defect's images, as Kumagai and Oba's point charges (Phys. Rev. B 89, 195205) in the crystal's calculated static permittivity. Bader charges are from critic2, with the smooth valence density summed in the whole density's basins, so they can differ from all-electron ones. The warm-ups start from neutral atoms' density, which in a charged cell draws a harmless warning from VASP's mixer (BRMIX).", "definitions": "A positive shift is to a higher binding energy. It's that between two peaks of one sample, with one Fermi level, in the limit of few defects. A defect that moves the Fermi level also moves all the peaks together, which isn't counted. A charged defect's own potential is counted, with no screening by free carriers or by a nearby defect of the other sign. The initial-state part is from the Kohn–Sham core level in the ground state, and the screening part is the rest, which is negative where the electrons screen the hole better than at the reference. The final state is the one that an SCF with a closed shell reached, and there are no satellites, widths or intensities. Few atoms lie beside a dilute defect, so a shift doesn't show that its peak could be seen. A small v is a vacancy.", "lab_check": "This method missed its lab check, whose mark was a mean miss of 25%. On 36 shifts of a host's atom with one or two known bonds changed, r²SCAN's mean miss was 0.63 eV, or 56% of the measured shifts' mean size (59% in HSE06 and 52% in PBEsol). Of the 34 that were measured at 0.3 eV or more, it gave 33 the right sign and 1 almost no shift, but it gave the smaller shift of Si–H in silicon the wrong sign. All are lines of O, C, Si, Ge or As, so no metal's line was checked, and none was measured at a lone defect in a bulk crystal. They are of the same bond at a surface, at an interface or in a film, where its strain, screening and charge differ. Our shift was too large in 13 of the 14 where our defect was charged (mostly O–H), and too small in 15 of the 22 where it was neutral. On 6 shifts between two forms of a guest, mostly in heavily doped or implanted samples, r²SCAN's mean miss was 2.55 eV (89%), with every sign right. Most of that miss is from two shifts in SiO₂ between forms of opposite charge, which it made about 2.5 times too large.", "known_error": "In our tests in r²SCAN, a cell about twice as large moved 35 shifts at 16 charged defects by a mean 0.02 eV (1.5% of their mean size) and at most 0.08, and 12 shifts at 6 neutral ones by a mean 0.04 eV (6%) and at most 0.15, at a deep defect in silicon. A cutoff of 600 eV with harder PAW files for the light elements moved 20 shifts by a mean 0.01 eV (0.7%). Like atoms' core levels in the perfect cells differ by up to 0.04 eV, and mostly by under 0.01, so a shift of under 0.1 eV means little. Searching 61 defects again, with three times the random moves, found a lower state at 7 of their 183 stable charges (4%).", "lines": [{"line": "C 1s", "atom": "C1", "which": "the defect's own C", "neighbours_in_r²SCAN": "1 N at 1.29 Å, 2 O at 1.33 to 1.36 Å and 1 In at 2.60 Å", "Bader_charge_in_r²SCAN_e": 1.95, "against": "the line of C_O(+2) in the same crystal", "no_value": {"r²SCAN": "Its reference gave no value. With the core hole, the electrons didn't pass our tests of convergence."}}, {"line": "N 1s", "atom": "N2", "which": "the defect's own N", "neighbours_in_r²SCAN": "1 C at 1.29 Å and 3 In at 2.22 to 2.42 Å", "Bader_charge_in_r²SCAN_e": -1.46, "against": "the line of N_O(-1) in the same crystal", "shift_eV": {"r²SCAN": 3.47, "HSE06": 3.46, "PBEsol": 3.15}, "agreement_between_methods": "The three methods agree on the sign. They span 0.32 eV, or 10% of their mean size.", "parts_in_r²SCAN_eV": {"initial_state": 2.7, "screening": 0.77}, "alignment_and_images_included_in_r²SCAN_eV": 1.15, "reference_sites_in_r²SCAN": [{"neighbours": "4 In at 2.09 to 2.16 Å", "Bader_charge_e": -1.5}]}, {"line": "In 3d", "atom": "In5", "which": "the In whose bonds the defect changes most, or one of several such, which is on or near a site of its own, 1.6 Å from the nearest part of the defect", "neighbours_in_r²SCAN": "3 O at 2.16 to 2.34 Å and 1 N at 2.24 Å", "Bader_charge_in_r²SCAN_e": 1.14, "against": "the line of In on the same kind of site in the perfect crystal", "shift_eV": {"r²SCAN": 0.78, "HSE06": 0.76, "PBEsol": 0.85}, "shift_from_the_mean_line_of_all_its_sites_eV": {"r²SCAN": 0.8, "HSE06": 0.78, "PBEsol": 0.86}, "agreement_between_methods": "The three methods agree on the sign. They span 0.09 eV, or 11% of their mean size.", "parts_in_r²SCAN_eV": {"initial_state": 1.47, "screening": -0.69}, "alignment_and_images_included_in_r²SCAN_eV": 0.86, "reference_sites_in_r²SCAN": [{"share": 0.25, "neighbours": "6 O at 2.18 Å", "Bader_charge_e": 1.94, "shift_from_the_mean_eV": -0.04}, {"is_this_atom's": true, "share": 0.75, "neighbours": "6 O at 2.13 to 2.23 Å", "Bader_charge_e": 1.93, "shift_from_the_mean_eV": 0.01}]}], "structure_in_r²SCAN": {"shape": "One C lies between the sites, with 1 N at 1.29 Å, 2 O at 1.33 to 1.36 Å and 1 In at 2.60 Å. One N lies 0.87 Å from a 4-fold site of O, with 1 C at 1.29 Å, 3 In at 2.22 to 2.42 Å and 4 O at 2.31 to 2.81 Å. A 4-fold site of O is empty, 4.42 Å from the C and 3.76 Å from the N. Those two atoms are 1.29 Å apart. Of the host's other atoms, these have drawn together: In–In from 3.86 to 3.14 Å. Of the host's other atoms, these have drawn apart: O–In from 2.21 to 2.90 Å.", "largest_force_eV_per_Å": 0.03, "nearest_and_most_shifted_atoms": {"columns": "atom, x, y and z (Å from the defect's middle), Bader charge (e), and initial-state shift (eV; C 1s, In 3d, N 1s and O 1s) from its own site in the perfect crystal, or for one of the defect's own atoms from its reference", "rows": ["C1 -1.445 -0.258 -0.990 +1.95 +0.97", "N2 -0.788 -0.845 -0.047 -1.46 +2.70", "O3 -1.137 0.898 -1.565 -1.29 +2.61", "O4 -2.551 -0.814 -1.546 -1.28 +2.67", "In5 1.137 0.286 0.123 +1.14 +1.47", "In6 3.168 -0.016 2.501 +1.66 +1.14", "In7 -1.935 -2.739 -0.171 +1.90 +1.21", "In8 3.231 2.613 -0.379 +1.81 +1.22", "In9 0.926 2.629 2.313 +1.84 +1.03", "In10 -1.916 0.038 1.909 +1.91 +1.12", "In11 -1.937 0.029 -3.527 +1.92 +1.31", "O12 1.764 1.203 3.695 -1.26 +1.07", "O13 1.784 1.526 -1.611 -1.26 +1.25", "O14 -0.502 1.595 1.153 -1.26 +1.08", "O15 1.775 3.779 0.682 -1.26 +1.13", "O16 -3.250 -1.572 1.098 -1.27 +1.07", "O17 -0.847 -1.188 3.236 -1.27 +1.22", "O18 -0.836 -3.952 1.124 -1.27 +1.26"]}, "references": {"C_O(+2)": "One C lies between the sites, with 2 O at 1.28 to 1.31 Å and 2 In at 2.21 to 2.59 Å. A 4-fold site of O is empty, 2.30 Å from the C. Of the host's other atoms, these have drawn apart: In–O from 2.23 to 3.11 Å and O–In from 2.18 to 2.90 Å.", "N_O(-1)": "One N lies on a 4-fold site of O, with 4 In at 2.09 to 2.16 Å."}, "primitive_cell_Å": ["5.0785 5.0785 5.0785", "5.0785 -5.0785 -5.0785", "-5.0785 5.0785 -5.0785"], "supercell_matrix": [[-1, 1, 0], [-1, -1, -2], [-1, -2, -1]], "nearest_image_Å": 14.4}, "run_times": ["r²SCAN relaxation in VASP, with core levels and a triplet's single point, 3 runs (160 atoms): 1,202 to 2,293 s each on 16 vCPUs (AMD EPYC).", "r²SCAN relaxation of the perfect cell in VASP, with core levels and Bader charges (160 atoms): 545 s on 16 vCPUs (AMD EPYC).", "r²SCAN single point in VASP, and its Bader charges in critic2, 4 runs (160 atoms): 526 to 965 s each on 16 vCPUs (AMD EPYC).", "r²SCAN single points without a core hole and with each, in VASP, from a semilocal warm-up, 5 runs (160 atoms): 1,473 to 5,791 s each on 16 vCPUs (AMD EPYC, Intel Xeon).", "r²SCAN single points without a core hole and with each, in VASP, from a semilocal warm-up (160 atoms): 2,080 s on 32 vCPUs (Intel Xeon).", "HSE06 single point without a core hole, in VASP, from a semilocal warm-up, 3 runs (160 atoms): 1,427 to 1,939 s each on 16 vCPUs (Intel Xeon).", "HSE06 single point with a core hole, in VASP, from a semilocal warm-up, 6 runs (160 atoms): 1,408 to 4,252 s each on 16 vCPUs (AMD EPYC, Intel Xeon).", "PBEsol single points without a core hole and with each, in VASP, from a semilocal warm-up, 4 runs (160 atoms): 307 to 1,888 s each on 16 vCPUs (AMD EPYC).", "PBEsol single point without a core hole, in VASP, from a semilocal warm-up (160 atoms): 215 s on 16 vCPUs (AMD EPYC)."]}